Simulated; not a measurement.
{"formula": "BaCa2V2O8", "space_group": "R-3", "property": "relaxed structure and formation energy", "method": {"name": "r²SCAN", "program": "dft", "known_error": "On oxides and halides in our tests, it missed measured formation enthalpies by 0.07 eV per atom and volumes by 1% on average. Its competing phases and elements may have used any of our builds. Put on one zero, their energies agreed within 0.13 meV per atom in nine of ten, but about one magnetic run in fifty ended in another state."}, "notes": ["A learned potential took the relaxation's first steps, and DFT finished it. No distortion of lower symmetry was looked for, except any that an order of spins or orbitals brings, so the crystal may be unstable against one.", "The hull is built from a list of measured and predicted phases of these elements, in the same method. Most of those were relaxed by a learned potential and then loosely by DFT, which in a few left the potential's cell as it was.", "In our tests the cohesive energies of 22 transition metals missed by 0.4 eV per atom on average, and a compound carries its elements' errors in proportion.", "A label such as O1 counts that element's sites, in the structure's order.", "The formation energy is relative to bcc Ba, fcc Ca, bcc V and O₂ molecules.", "Our list of phases has no other structure of this formula, so none was compared.", "In our tests on thirteen oxides of pentavalent V, the gap in r²SCAN was from 13% narrower than the measured one to 30% wider, and more often wider."], "structure": {"cell": {"a": 5.562, "c": 19.838}, "sites": [["Ba", "3a", 0, 0, 0], ["Ca", "6c", 0, 0, 0.199], ["V", "6c", 0, 0, 0.4115], ["O", "6c", 0, 0, 0.3264], ["O", "18f", 0.0096, 0.4191, 0.2269]], "relaxed_in": "r²SCAN", "before_relaxation": {"source": "a calculated one from the Open Quantum Materials Database", "space_group": "R-3", "cell": {"a": 5.49, "c": 19.983}, "sites": [["Ba", "3a", 0, 0, 0], ["Ca", "6c", 0, 0, 0.199], ["V", "6c", 0, 0, 0.4117], ["O", "6c", 0, 0, 0.3257], ["O", "18f", 0.0025, 0.4166, 0.2259]]}}, "values": {"formation_energy_eV_per_atom": -3.118, "energy_above_hull_meV_per_atom": 0, "cohesive_energy_eV_per_atom": 6.06, "band_gap_eV": 4.15, "gap_is_direct": false, "least_direct_gap_eV": 4.19, "density_g_per_cm3": 4.19, "volume_Å3_per_atom": 13.63, "magnetic_order": "none", "dimensions_of_bonding": 3, "is_polar": false, "nearest_neighbours_Å": {"V–O": 1.69, "Ca–O": 2.37, "Ba–O": 2.72}, "neighbours": {"Ba": "12 O (6 at 2.72 and 6 at 3.21 Å)", "Ca": "7 O (3 at 2.37, 3 at 2.52 and 1 at 2.53 Å) [3 more O at 3.31 Å]", "V": "4 O (1 at 1.69 and 3 at 1.72 Å) [VO₄ tetrahedron]", "O1": "1 V at 1.69 Å, 1 Ca at 2.53 Å and 3 Ba at 3.21 Å", "O2": "1 V at 1.72 Å, 2 Ca at 2.37 and 2.52 Å and 1 Ba at 2.72 Å"}, "shortest_distances_of_other_pairs_Å": {"Ca–V": 3.4, "Ca–Ca": 3.46, "V–V": 3.51, "Ba–V": 3.57, "Ba–Ca": 3.95}, "lowest_mixture_of_other_formulas": [{"formula": "BaCa6V4O17", "space_group": "R-3m", "share_of_atoms": 0.538, "formation_energy_eV_per_atom": -3.126, "structure_is_by_analogy": true}, {"formula": "Ba3V2O8", "space_group": "R-3m", "share_of_atoms": 0.25, "formation_energy_eV_per_atom": -3.145, "structure_is_from": "the Materials Project"}, {"formula": "Ca2V2O7", "space_group": "P-1", "share_of_atoms": 0.211, "formation_energy_eV_per_atom": -3.016, "structure_is_from": "the Materials Project"}], "energy_above_that_mixture_meV_per_atom": -10}, "notes_on_the_results": {"notes": ["Through its 12 O, Ba shares faces with 2 Ca, and edges with 6 Ba, 6 Ca and 6 V. Through its 7 O, Ca shares a face with 1 Ba, edges with 3 Ba and 3 Ca, and corners with 7 V. Through its 4 O, V shares edges with 3 Ba, and corners with 7 Ca.", "The relaxed crystal is itself among the listed phases, one from OQMD.", "No moments survive from a start with parallel spins.", "The band gap is indirect, from a point near k = (0.21, −0.12, 1.33) to the zone-boundary point k = (0.5, 0, 0.5). The least direct gap lies at a point near k = (0.57, −0.21, 0.88). Here k is in the reciprocal axes of the conventional cell."]}, "run_times": {"relaxation_and_ground_state": ["The learned potential PET-OMat, first guess at the structure, which DFT may not use (13 atoms): 11 s on 4 vCPUs (AMD EPYC).", "r²SCAN single point, 2 runs (13 atoms): 12 s (245 k-points) and 13 s (4×4×4 k-mesh, spin-polarised) on 4 vCPUs (AMD EPYC).", "r²SCAN relaxation (13 atoms, 4×4×4 k-mesh, 6 steps): 14 s on 4 vCPUs (AMD EPYC).", "r²SCAN single point with band energies, 3 runs (13 atoms, 4×4×4 k-mesh): from 14 s (bands at 68 k-points) to 17 s (bands at 70 k-points) on 4 vCPUs (AMD EPYC), summing to 45 s.", "Together these used 6.3 vCPU-minutes."]}}